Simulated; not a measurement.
{"title": "First ligand exchange, on amorphous InGaZnO₄ with 6.9 OH per nm²: SiH₂I₂ binds at O–H and loses I as HI", "sort": "first ligand exchange", "process": "Steps of this sort occur in a precursor's half-cycle of atomic layer deposition. These molecules and this surface are one of many combinations that were calculated for comparison, and need not be a working process.", "equation": "O–H* + SiH₂I₂ → O–SiH₂I* + HI", "notation": "A star marks what is bound to the surface.", "surface": "amorphous InGaZnO₄ with 6.9 OH per nm²", "molecules": ["SiH₂I₂, diiodosilane", "HI, hydrogen iodide"], "series": [{"series": "on several surfaces: SiH₂I₂ binds at X–H and loses I as HI", "what_changes": "the surface", "here": "amorphous InGaZnO₄ with 6.9 OH per nm²"}, {"series": "on amorphous InGaZnO₄ with 6.9 OH per nm²: SiH₂L₂ binds at O–H and loses L as HL", "what_changes": "the ligand L", "here": "I"}, {"series": "on amorphous InGaZnO₄ with 6.9 OH per nm²: SiH₂I₂ loses one I after another, the first as it arrives from the gas", "what_changes": "the number of ligands already lost", "here": 0}], "method": {"slab": "The slab was cut from a glass that the learned potential PET-MAD-S 1.6 quenched from the melt, and that r²SCAN+rVV10 relaxed to zero stress. Its lower part is held, and carries three split water molecules. That potential placed the water, and annealed the slab, and r²SCAN+rVV10 then chose among several forms. This is one patch of 1.2 nm² of one glass, whose sites differ from each other and from other patches'. For this record DFT relaxed all but the 49 held atoms of the slab's 105 (Ga₁₂In₁₂Zn₁₂H₁₄O₅₅), in a periodic cell of 10.83 by 10.76 Å at 88° (1.16 nm²) that is 27.5 Å high. Any DFT that went into making the slab beforehand, as for its lattice constants, was done in our DFT code, another plane-wave PAW code.", "dft": "Plane-wave PAW DFT in VASP 6.6.1, with a cutoff of 500 eV, the Γ point alone, Gaussian smearing of 0.01 eV and a dipole correction. Each gas is one molecule in a box, at the same cutoff. The PAW datasets are VASP's Ga_d, H_GW, I, In_d, O_GW_new, Si and Zn_GW, whose projectors are applied in real space on slabs. Structures were converged on r²SCAN+rVV10's own forces, to 0.03 eV/Å unless a doubt says otherwise, by our optimiser, in which a learned potential only chooses the next point. Each energy is then a single point from a fresh start, with its total moment held at a whole number. Where a closed shell on a slab had orbitals that polarise easily, or a narrow gap, a start with opposed moments was tried too, and a triplet if that won, if the gap was narrow or, in r²SCAN+rVV10, if one atom had filled and empty levels close together. A molecule with a small gap was tried at other total moments. Other methods began from r²SCAN+rVV10's moments, and on a slab kept an open shell's total. The lowest state is given, and that search can miss a lower one. The values in HSE06-D3(BJ), rev-vdW-DF2 and RPBE are such single points on r²SCAN+rVV10's structures, and not those methods' own minima or saddles. RPBE has no dispersion term, so can put a state that dispersion binds, as it does a large adsorbed molecule, far too high. Short launches in RPBE start each run, seed its spins, and print the charges of r²SCAN+rVV10's orbitals, which they then hold still. Their energies and forces, of which VASP can warn, aren't used.", "search": "Paths were searched with the potential PET-MAD (PET-MAD-S 1.6, learned from r²SCAN without spin), with D3(BJ) added. From 22 choices of reacting atoms it relaxed 253 poses with the bonds half made, tried to climb from 37 of them to saddles, and drove the bonds from 20 other starts, and found 13 paths, repeats included. The choices were of these sorts: at an OH bonded to one Ga, with that group's own hydrogen; at an OH bonded to two Zn, with that group's own hydrogen; at an OH bonded to one Ga and one In, with that group's own hydrogen; at an OH bonded to one Ga, with the proton of a neighbour, an OH bonded to one Ga; at an OH bonded to two Zn, with the proton of a neighbour, an OH bonded to one In and one Zn; at an OH bonded to one Ga, with the proton of a neighbour, an OH bonded to two Zn; at an OH bonded to one Ga and one In, with the proton of a neighbour, an OH bonded to one Ga and one In. A second learned potential made 181 further searches for saddles and relaxed 200 poses of the adsorbed gas. 5 of the lowest paths were then tried in DFT. Each saddle has a negative curvature in DFT, and was followed down on both sides. A lower path, or another reaction altogether, may exist. Any barrier between the gas and the path's start wasn't searched for in DFT.", "zero_point_terms": "They are harmonic, from the vibrations of 12 atoms at and around the reacting bonds, with all the others held. Each is for r²SCAN+rVV10's own states, and needn't suit a method whose value is between others. DFT's are from central differences of 0.03 Å, which soften the turning of an X–H, so that a free H₂'s or HF's reads up to about 200i cm⁻¹. "}, "known_errors": ["This sort of step missed our check against measurements. Against 4 measured apparent activation energies, of silanes with silica's OH and of water with Al–CH₃, with zero-point terms added, r²SCAN+rVV10 was off by 0.27 eV on average (31% of their mean size), and too low in 2. On the same structures the error was 0.26 eV (30%) in HSE06-D3(BJ), 0.28 eV (33%) in rev-vdW-DF2, 0.48 eV (56%) in RPBE. Of 5 differences over 0.3 eV between those cases, r²SCAN+rVV10 had the right sign in 3, and was off by 0.45 eV (55%) on average. One reference was measured in supercritical CO₂, and one is our slope through two measured rates. No barrier of a metal precursor, or on a nitride, was checked. As a rough test of energies, one molecule's ligand exchanges in r²SCAN+rVV10 released this share of a whole cycle's measured heat, which includes the film's condensation: 72% for Al₂O₃. These checks, and any counts of repeated searches, are from calculations in our DFT code, another code. On our DFT code's structures for 81 cases, VASP's barriers and energies differed from that code's by a mean 0.016 eV in r²SCAN+rVV10 (1.4% of their mean size), by 0.009 eV or less in HSE06-D3(BJ) and RPBE (under 1%), and by 0.031 eV in rev-vdW-DF2 (3%). In the 38 quickest of 64 cases that were repeated whole, r²SCAN+rVV10's values differed by a median 0.013 eV (1%). But three of those searches ended with another path or site, and had values up to fourfold, or 1.5 eV, apart.", "In 97 random steps of this kind, searched with one potential, a second search with twice the tries found a path more than 0.1 eV lower, or one with no barrier, in 16, where barriers averaged 0.9 eV. Three slower ones hadn't ended, and neither search can find a mechanism that wasn't among its routes.", "In our DFT code, a finer k-mesh moved barriers and reaction energies by under 0.01 eV on average (under 1%), and by 0.17 eV at most.", "Energies are electronic ones, extrapolated to no smearing, with no zero-point, thermal or entropy terms and no spin–orbit coupling. They hold for this slab and coverage, and the slab's size wasn't varied for this case."], "doubts": ["Some of these results are doubtful; see the notes after them."], "reacting_bonds": {"site_and_mechanism": "at an OH bonded to one Ga, with the proton of a neighbour, an OH bonded to two Zn", "bonds_to_form": ["H99–I110", "Si106–O97"], "bonds_to_break": ["O61–H99", "Si106–I110"], "pairs_that_the_search_drew_together": ["H98–O61"], "bonds_free_to_break_or_stay": ["O97–H98"]}, "outcome": "Two saddles were found on the path. The path's largest rise is from intermediate 2 to the products apart.", "values": [{"quantity": "barrier, for a part of the step", "definition": "The energy of saddle 2 less that of intermediate 2. It's the path's largest rise from a minimum to a later saddle. In HSE06-D3(BJ) and RPBE, another of the path's saddles or minima gives a larger value, which is the one given.", "eV": {"r²SCAN+rVV10": 0.69, "HSE06-D3(BJ)": 0.78, "rev-vdW-DF2": 0.64, "RPBE": 0.73}, "agreement": "The slab's 3 methods with dispersion span 0.14 eV, or 20% of r²SCAN+rVV10's value.", "zero_point_term_to_add_eV": {"r²SCAN+rVV10": -0.12}}, {"quantity": "saddle's energy from the gas, for a part of the step", "definition": "The energy of saddle 1 less that of the reactants apart. It's negative where the saddle lies below the gas's level.", "eV": {"r²SCAN+rVV10": -0.51, "HSE06-D3(BJ)": -0.56, "rev-vdW-DF2": -0.4, "RPBE": 0.92}, "agreement": "The slab's 3 methods with dispersion agree on the sign, and span 0.16 eV, or 31% of r²SCAN+rVV10's value. RPBE, without dispersion, has the opposite sign to r²SCAN+rVV10.", "zero_point_term_to_add_eV": {"r²SCAN+rVV10": 0.02}}, {"quantity": "reverse barrier, for a part of the step, out of an earlier well", "definition": "The energy of saddle 1 less that of intermediate 2. It's the largest such rise on the way back from the path's end. Intermediate 2 comes before the step's own change is complete, and from the path's end back to it the largest rise is only 0.04 eV in r²SCAN+rVV10.", "eV": {"r²SCAN+rVV10": 1.39, "HSE06-D3(BJ)": 1.54, "rev-vdW-DF2": 1.35, "RPBE": 1.55}, "agreement": "The slab's 3 methods with dispersion span 0.19 eV, or 14% of r²SCAN+rVV10's value.", "zero_point_term_to_add_eV": {"r²SCAN+rVV10": -0.03}}, {"quantity": "largest rise", "definition": "Each method's own largest rise from one state to a later one, between the reactants and the products, among the states that it calculated. In r²SCAN+rVV10 it's from intermediate 2 to the products apart.", "eV": {"r²SCAN+rVV10": 1.17, "HSE06-D3(BJ)": 1.31, "rev-vdW-DF2": 1.06, "RPBE": 0.92}, "agreement": "The slab's 3 methods with dispersion span 0.25 eV, or 21% of r²SCAN+rVV10's value.", "zero_point_term_to_add_eV": {"r²SCAN+rVV10": -0.16}}, {"quantity": "adsorption energy", "definition": "The energy of the adsorbed complex less that of the reactants apart. It's negative where the gas binds, before it reacts. Places near the reacting sites were searched, and DFT also began from the lowest pose of a separate search over the whole face.", "eV": {"r²SCAN+rVV10": -1.12, "HSE06-D3(BJ)": -1.34, "rev-vdW-DF2": -0.97, "RPBE": 0.19}, "agreement": "The slab's 3 methods with dispersion agree on the sign, and span 0.37 eV, or 33% of r²SCAN+rVV10's value. RPBE, without dispersion, has the opposite sign to r²SCAN+rVV10.", "zero_point_term_to_add_eV": {"r²SCAN+rVV10": 0.04}}, {"quantity": "reaction energy", "definition": "The energy of the products apart less that of the reactants apart. It's negative where the step releases energy. The surface after was relaxed from this path's end, and may not be in its lowest form.", "eV": {"r²SCAN+rVV10": -0.72, "HSE06-D3(BJ)": -0.79, "rev-vdW-DF2": -0.69, "RPBE": -0.37}, "agreement": "The slab's 3 methods with dispersion agree on the sign, and span 0.10 eV, or 14% of r²SCAN+rVV10's value. RPBE, without dispersion, has the same sign as r²SCAN+rVV10.", "zero_point_term_to_add_eV": {"r²SCAN+rVV10": -0.11}}, {"quantity": "reaction energy before anything leaves", "definition": "The energy of the path's end less that of the reactants apart.", "eV": {"r²SCAN+rVV10": -1.25, "HSE06-D3(BJ)": -1.41, "rev-vdW-DF2": -1.14, "RPBE": 0.0}, "agreement": "The slab's 3 methods with dispersion agree on the sign, and span 0.27 eV, or 22% of r²SCAN+rVV10's value.", "zero_point_term_to_add_eV": {"r²SCAN+rVV10": -0.06}}, {"quantity": "desorption energy of what leaves", "definition": "The energy of the products apart less that of the path's end. It includes the surface's relaxation afterwards, and no barrier to it was searched for.", "eV": {"r²SCAN+rVV10": 0.53, "HSE06-D3(BJ)": 0.62, "rev-vdW-DF2": 0.45, "RPBE": -0.37}, "agreement": "The slab's 3 methods with dispersion agree on the sign, and span 0.17 eV, or 32% of r²SCAN+rVV10's value. RPBE, without dispersion, has the opposite sign to r²SCAN+rVV10.", "zero_point_term_to_add_eV": {"r²SCAN+rVV10": -0.05}}], "notes": ["Where two minima follow each other on the path, the saddle between them wasn't located. They can differ in conformation or in bonding.", "A separate search over sites and conformers found no product of this equation alone that lies more than 0.05 eV below this path's.", "No rate is given, since the barrier or the vibrations that were calculated don't support one.", "HSE06-D3(BJ)'s exact exchange is on VASP's coarser grid (PRECFOCK = Fast). "], "states": {"about": "All of these are r²SCAN+rVV10's, unless a key names another method. An atom's number is its place in the cell, and a bonded neighbour is any atom within about 1.3 times the sum of the covalent radii, which at a saddle can be a mere contact. Energies count from the surface before the step, with any arriving gas far away. An imaginary wavenumber is from DFT's curvature along a direction that the optimiser's model gave, so its size is roughly a lower limit. Stiff vibrations are the harmonic ones above 1300 cm⁻¹, of the atoms around the reacting bonds alone. A slab's gap and edges are those of the whole thin slab at its k-points, surface states and underside included, so they aren't the material's own. Where a molecule has no bound empty level, its LUMO is a state of its box. The dipole is the whole cell's, and is positive where its positive end is on top. Bader's charges are from VASP's smooth valence density, in basins that critic2 found, and in tests lay up to 0.23 e from those of our DFT code (about 6% of Si's, and 10% of H's). ", "in_order": [{"state": "the surface before the step", "is": "a minimum", "lengths_Å": {"O61–H99": 0.97, "H98–O61": 3.77, "O97–H98": 0.96}, "stiff_vibrations_per_cm": [3770, 3821], "bonded_neighbours_Å": {"O61": "H99 0.97, Zn75 1.98, Zn60 1.98", "O97": "H98 0.96, Ga83 1.82", "H98": "O97 0.96", "H99": "O61 0.97"}, "bader_charges_e": {"O61": -1.29, "O97": -1.32, "H98": 0.66, "H99": 0.64}, "gap_eV": {"r²SCAN+rVV10": 1.87, "HSE06-D3(BJ)": 3.01}, "band_edges_from_the_vacuum_eV": {"r²SCAN+rVV10": {"highest_filled": -5.86, "lowest_empty": -3.99}, "HSE06-D3(BJ)": {"highest_filled": -6.69, "lowest_empty": -3.68}}, "dipole_e_Å": -0.34}, {"state": "the arriving gas", "is": "a molecule of SiH₂I₂", "lengths_Å": {"Si106–I110": 2.43}, "stiff_vibrations_per_cm": [2241, 2260], "bonded_neighbours_Å": {"Si106": "H107 1.48, H108 1.48, I110 2.43, I109 2.43", "I110": "Si106 2.43"}, "bader_charges_e": {"Si106": 2.34, "I110": -0.56}, "homo_lumo_gap_eV": {"r²SCAN+rVV10": 4.9, "HSE06-D3(BJ)": 5.48}}, {"state": "the adsorbed complex", "is": "a minimum off the path, the lowest that was found with the gas whole, which may lie at another site", "energy_eV": -1.12, "lengths_Å": {"Si106–I110": 2.9, "Si106–O66": 1.8, "I110–H105": 2.34}, "stiff_vibrations_per_cm": [2237, 2296, 3767, 3780], "bonded_neighbours_Å": {"O66": "H102 1.03, Si106 1.80, Ga81 1.88", "H105": "O76 0.99", "Si106": "H107 1.47, H108 1.47, O66 1.80, I109 2.48, I110 2.90", "I110": "Si106 2.90"}, "bader_charges_e": {"O66": -1.47, "H105": 0.63, "Si106": 2.49, "I110": -0.62, "sum over the atoms from the gas": 0.09}, "gap_eV": {"r²SCAN+rVV10": 1.5, "HSE06-D3(BJ)": 2.2}, "dipole_e_Å": -0.78, "other_bonds_since_the_reactants": "O66–Si106 formed"}, {"state": "the path's start", "is": "a minimum", "energy_eV": -0.52, "lengths_Å": {"H99–I110": 3.09, "Si106–O97": 2.78, "O61–H99": 0.97, "Si106–I110": 2.47, "H98–O61": 3.39, "O97–H98": 0.96}, "other_bonds_since_the_reactants": "O66–Ga70 formed"}, {"state": "saddle 1", "is": "a saddle", "energy_eV": -0.51, "lengths_Å": {"H99–I110": 3.06, "Si106–O97": 2.43, "O61–H99": 0.96, "Si106–I110": 2.49, "H98–O61": 3.41, "O97–H98": 0.96}, "angles_deg": {"O61–H99–I110": 99, "Si106–I110–H99": 65, "I110–Si106–O97": 83, "H98–O97–Si106": 115}, "stiff_vibrations_per_cm": [2242, 2287, 3771, 3788], "bonded_neighbours_Å": {"O61": "H99 0.96, Zn75 1.96, Zn60 2.00", "O97": "H98 0.96, Ga83 1.86", "H98": "O97 0.96", "H99": "O61 0.96", "Si106": "H107 1.47, H108 1.47, I110 2.49, I109 2.50", "I110": "Si106 2.49"}, "bader_charges_e": {"O61": -1.29, "O97": -1.32, "H98": 0.64, "H99": 0.63, "Si106": 2.34, "I110": -0.51}, "gap_eV": {"r²SCAN+rVV10": 1.84, "HSE06-D3(BJ)": 2.97}, "dipole_e_Å": -0.37, "other_bonds_since_the_reactants": "O66–Ga70 formed"}, {"state": "intermediate 1", "is": "a minimum", "energy_eV": -0.55, "lengths_Å": {"H99–I110": 3.01, "Si106–O97": 1.96, "O61–H99": 0.96, "Si106–I110": 2.54, "H98–O61": 2.96, "O97–H98": 0.97}, "other_bonds_since_the_reactants": "O66–Ga70 formed"}, {"state": "intermediate 2", "is": "a minimum", "energy_eV": -1.89, "lengths_Å": {"H99–I110": 2.32, "Si106–O97": 1.63, "O61–H99": 1.0, "Si106–I110": 5.06, "H98–O61": 1.02, "O97–H98": 1.57}, "stiff_vibrations_per_cm": [1623, 2225, 2264, 2795, 3035], "bonded_neighbours_Å": {"O61": "H99 1.00, H98 1.02, Zn60 2.08, Zn75 2.15", "O97": "Si106 1.63, Ga83 1.86", "H98": "O61 1.02", "H99": "O61 1.00", "Si106": "H108 1.47, H107 1.48, O97 1.63, I109 2.47", "I110": "none"}, "bader_charges_e": {"O61": -1.32, "O97": -1.49, "H98": 0.69, "H99": 0.62, "Si106": 2.67, "I110": -0.66}, "gap_eV": {"r²SCAN+rVV10": 1.76, "HSE06-D3(BJ)": 2.44}, "dipole_e_Å": -0.94}, {"state": "saddle 2", "is": "a saddle", "energy_eV": -1.21, "lengths_Å": {"H99–I110": 1.68, "Si106–O97": 1.61, "O61–H99": 1.73, "Si106–I110": 4.66, "H98–O61": 0.97, "O97–H98": 2.1}, "angles_deg": {"O61–H99–I110": 156, "Si106–I110–H99": 68, "I110–Si106–O97": 43, "H98–O97–Si106": 112}, "stiff_vibrations_per_cm": [1729, 2218, 2255, 3619], "bonded_neighbours_Å": {"O61": "H98 0.97, Zn60 2.01, Zn75 2.02", "O97": "Si106 1.61, Ga83 1.85", "H98": "O61 0.97", "H99": "I110 1.68", "Si106": "H108 1.48, H107 1.48, O97 1.61, I109 2.50", "I110": "H99 1.68"}, "bader_charges_e": {"O61": -1.26, "O97": -1.49, "H98": 0.64, "H99": 0.1, "Si106": 2.68, "I110": -0.1}, "gap_eV": {"r²SCAN+rVV10": 1.83, "HSE06-D3(BJ)": 2.94}, "dipole_e_Å": -0.66}, {"state": "the path's end", "is": "a minimum", "energy_eV": -1.25, "lengths_Å": {"H99–I110": 1.63, "Si106–O97": 1.6, "O61–H99": 2.59, "Si106–I110": 4.6, "H98–O61": 0.97, "O97–H98": 2.45}, "stiff_vibrations_per_cm": [2218, 2227, 2251, 3756], "bonded_neighbours_Å": {"O61": "H98 0.97, Zn75 1.97, Zn60 1.99", "O97": "Si106 1.60, Ga83 1.84", "H98": "O61 0.97", "H99": "I110 1.63", "Si106": "H108 1.48, H107 1.48, O97 1.60, I109 2.51", "I110": "H99 1.63"}, "bader_charges_e": {"O61": -1.31, "O97": -1.5, "H98": 0.66, "H99": -0.05, "Si106": 2.69, "I110": 0.09}, "gap_eV": {"r²SCAN+rVV10": 1.79, "HSE06-D3(BJ)": 2.93}, "dipole_e_Å": -0.54}, {"state": "the surface after the step", "is": "a minimum", "lengths_Å": {"Si106–O97": 1.6, "H98–O61": 0.97, "O97–H98": 2.42}, "stiff_vibrations_per_cm": [2221, 2250, 3765], "bonded_neighbours_Å": {"O61": "H98 0.97, Zn60 1.98, Zn75 1.98", "O97": "Si106 1.60, Ga83 1.84", "H98": "O61 0.97", "Si106": "H108 1.48, H107 1.48, O97 1.60, I109 2.50"}, "bader_charges_e": {"O61": -1.28, "O97": -1.49, "H98": 0.64, "Si106": 2.69}, "gap_eV": {"r²SCAN+rVV10": 1.81, "HSE06-D3(BJ)": 2.94}, "band_edges_from_the_vacuum_eV": {"r²SCAN+rVV10": {"highest_filled": -6.06, "lowest_empty": -4.25}, "HSE06-D3(BJ)": {"highest_filled": -6.89, "lowest_empty": -3.95}}, "dipole_e_Å": -0.52}, {"state": "the leaving gas", "is": "a molecule of HI", "lengths_Å": {"H99–I110": 1.61}, "stiff_vibrations_per_cm": [2344], "bonded_neighbours_Å": {"H99": "I110 1.61", "I110": "H99 1.61"}, "bader_charges_e": {"H99": -0.04, "I110": 0.04}, "homo_lumo_gap_eV": {"r²SCAN+rVV10": 5.6, "HSE06-D3(BJ)": 6.19}}]}, "structures": {"about": "Positions in Å of the reacting groups and the atoms that hold them, with the vacuum along +z. The slab is periodic in its plane, so two bonded atoms may be printed a cell apart. The minima and saddles are r²SCAN+rVV10's.", "the path's start": "Zn60 4.10 8.68 14.16; O61 2.89 8.75 15.74; Zn75 1.82 10.30 15.20; Ga83 6.91 9.27 15.63; O97 5.60 9.52 16.91; H98 5.47 10.45 17.13; H99 3.42 8.94 16.53; Si106 5.27 7.46 18.75; H107 6.67 7.93 18.79; H108 4.21 8.46 18.94; I109 5.05 5.84 20.59; I110 4.89 6.23 16.64", "saddle 1": "Zn60 4.10 8.67 14.17; O61 2.85 8.74 15.72; Zn75 1.80 10.30 15.18; Ga83 6.92 9.25 15.62; O97 5.62 9.44 16.93; H98 5.46 10.35 17.21; H99 3.32 8.88 16.55; Si106 5.19 7.77 18.64; H107 6.59 8.13 18.88; H108 4.09 8.74 18.76; I109 4.73 6.24 20.56; I110 4.92 6.28 16.67", "saddle 2": "Zn60 4.15 8.65 14.12; O61 3.06 8.78 15.81; Zn75 1.87 10.29 15.17; Ga83 6.98 9.23 15.64; O97 5.64 9.77 16.79; H98 3.64 9.20 16.46; H99 3.63 7.30 16.48; Si106 5.79 10.69 18.10; H107 6.44 11.99 17.85; H108 4.49 10.83 18.79; I109 7.31 9.53 19.71; I110 4.76 6.25 17.14", "the path's end": "Zn60 4.11 8.63 14.17; O61 2.88 8.70 15.74; Zn75 1.88 10.30 15.19; Ga83 6.98 9.23 15.61; O97 5.66 9.66 16.81; H98 3.37 8.83 16.56; H99 3.27 6.29 16.62; Si106 5.72 10.48 18.19; H107 6.27 11.85 18.07; H108 4.43 10.44 18.89; I109 7.34 9.33 19.73; I110 4.78 6.08 17.20"}, "notes_on_the_results": {"doubts": ["Si106–I110 parted between intermediate 1 and intermediate 2, where no saddle was located, so the saddles given are those of other parts of the step.", "The path's start lies 0.60 eV above the adsorbed complex. No path up to it was converged, so a higher saddle may lie there. Or a much easier way may start from that complex.", "The barrier counts from intermediate 2, in which a bond has already changed, and which lies 0.77 eV below the whole adsorbed gas."]}, "run_times": ["search for the step's paths with the learned potential PET-MAD and D3(BJ) (110 atoms): 12,284 s on 16 vCPUs (AMD EPYC).", "first guesses at the step's saddles with the learned potential PET-MAD and D3(BJ) (110 atoms): 358 s on 16 vCPUs (Intel Xeon).", "searches for saddles and their ends with a learned potential, and not DFT, 3 runs (110 atoms): 22 to 346 s each on one shared H100.", "turning groups about their bonds, with no energies: 3 s on 4 vCPUs (AMD EPYC).", "relaxations with a learned potential, and not DFT, 2 runs (108 to 110 atoms): 19 to 40 s each on one shared H100.", "checks of the proposed structures with the learned potential PET-MAD and D3(BJ), 2 runs (110 atoms): 38 to 315 s each on 8 vCPUs (AMD EPYC).", "r²SCAN+rVV10 relaxation in VASP, with the learned potential PET-MAD choosing the steps, 11 runs (105 to 110 atoms): 822 to 5,753 s each on 32 vCPUs (AMD EPYC, Intel Xeon).", "r²SCAN+rVV10 single point in VASP, after a rough start in RPBE, 17 runs (105 to 110 atoms): 505 to 2,859 s each on 32 vCPUs (AMD EPYC, Intel Xeon).", "r²SCAN+rVV10 relaxation of a molecule in VASP, with the learned potential PET-MAD choosing the steps, 2 runs (2 to 5 atoms): 64 to 111 s each on 8 vCPUs (AMD EPYC, Intel Xeon).", "r²SCAN+rVV10 single point of a molecule in VASP, after a rough start in RPBE, 2 runs (2 to 5 atoms): 74 to 136 s each on 8 vCPUs (Intel Xeon).", "r²SCAN+rVV10 search for saddles and their ends in VASP, with the learned potential PET-MAD choosing the steps, 3 runs (110 atoms): 11,736 to 18,535 s each on 32 vCPUs (AMD EPYC).", "search for the lowest product with the learned potential PET-MAD and D3(BJ) (110 atoms): 314 s on 16 vCPUs (Intel Xeon).", "rev-vdW-DF2 single point of a molecule in VASP, after a rough start in RPBE, 2 runs (2 to 5 atoms): 38 to 62 s each on 8 vCPUs (AMD EPYC).", "RPBE single point of a molecule in VASP, after a rough start in RPBE, 2 runs (2 to 5 atoms): 19 to 41 s each on 8 vCPUs (AMD EPYC).", "HSE06-D3(BJ) single point of a molecule in VASP, after a rough start in RPBE, 2 runs (2 to 5 atoms): 30 to 32 s each on 8 vCPUs (AMD EPYC, Intel Xeon).", "rev-vdW-DF2 single point in VASP, after a rough start in RPBE, 7 runs (105 to 110 atoms): 652 to 1,325 s each on 16 vCPUs (AMD EPYC, Intel Xeon).", "RPBE single point in VASP, after a rough start in RPBE, 7 runs (105 to 110 atoms): 396 to 630 s each on 16 vCPUs (AMD EPYC).", "HSE06-D3(BJ) single point in VASP, after a rough start in RPBE, 7 runs (105 to 110 atoms): 1,147 to 4,384 s each on 32 vCPUs (AMD EPYC, Intel Xeon).", "r²SCAN+rVV10 force constants by finite differences in VASP, 7 runs (105 to 110 atoms): 5,641 to 16,813 s each on 32 vCPUs (AMD EPYC, Intel Xeon).", "r²SCAN+rVV10 force constants by finite differences in VASP, 2 runs (2 to 5 atoms): 323 to 1,104 s each on 8 vCPUs (AMD EPYC)."]}